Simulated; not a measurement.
{"formula": "CdZnS2", "space_group": "P-4m2", "property": "Pockels effect", "method": {"name": "r²SCAN perturbation theory for χ⁽²⁾, the Raman tensors, the Born charges and the vibrations at Γ, in a clamped cell at 0 K and at low optical frequency", "program": "The DFT code, with our own scripts for combining those by Veithen, Gonze and Ghosez's formula", "known_error": "In our tests on ten bulk crystals with gaps over 1.5 eV in r²SCAN, a main entry was typically 16% from the measured one and 0.6 to 1.3 times it, but three or four times off against films of AlN and GaN, and other entries were rougher."}, "notes": ["r is in Voigt's notation, with x, y and z along a, b and c. Symmetry gives the entries that aren't listed, and all change sign in the inverted crystal.", "Each largest value is over all polarisations of the light and directions of the field. The field's sense, which isn't given, is the one that makes r positive, and its parts' signs follow that.", "A field E changes the refractive index n by −n³rE/2.", "The remaining notes are on the crystal's structure and ground state.", "The gap in r²SCAN is typically 20 to 30% too narrow, by our tests."], "structure": {"cell": {"a": 3.955, "c": 5.705}, "sites": [["Cd", "1a", 0, 0, 0], ["Zn", "1c", 0.5, 0.5, 0.5], ["S", "2g", 0, 0.5, 0.276]], "relaxed_in": "r²SCAN", "starting_structure": "a calculated one from the Materials Project"}, "values": {"largest_r_pm_per_V": 2.99, "largest_n3r_pm_per_V": 38.5, "largest_n3r_over_the_permittivity_along_the_field_pm_per_V": 4.28, "of_the_largest_r": {"light_polarised": "at θ = 52° from z and φ = 0° from x", "field": "at θ = 61° from z and φ = 0° from x", "electrons_part_pm_per_V": 1.93, "ions_part_pm_per_V": 1.06, "clamped_permittivity_along_the_field": 9.0, "vibrations_that_give_most": [{"frequency_cm-1": 244, "part_pm_per_V": 0.59, "kinetic_energy": "73% on S, 15% on Zn and 11% on Cd"}, {"frequency_cm-1": 70, "part_pm_per_V": 0.19, "kinetic_energy": "46% on Zn, 39% on Cd and 15% on S"}, {"frequency_cm-1": 255, "part_pm_per_V": 0.19, "kinetic_energy": "71% on S and 22% on Zn"}]}, "r_pm_per_V": {"r51": 2.69, "r13": 2.33}, "electrons_parts_pm_per_V": {"r51": 1.67, "r13": 1.7}, "ions_parts_pm_per_V": {"r51": 1.02, "r13": 0.63}, "refractive_indices_for_light_polarised": {"across c": 2.339, "along c": 2.356}}, "ground_state": {"method": "r²SCAN", "program": "dft", "energy_above_hull_meV_per_atom": 20, "magnetic_order": "none"}, "notes_on_the_results": {"notes": ["The electrons' response keeps r²SCAN's own gap, which is about 1.9 eV on its k-mesh, though a mesh can miss the band edges. The cell is clamped, as above its acoustic resonances, so the part that a piezoelectric strain adds is left out.", "The product n³r is largest for about the same light and field as r.", "The ratio of n³r to the clamped permittivity along the field is largest for about the same light and field as r.", "The remaining notes are on the crystal's structure and ground state.", "Another structure of this formula, one built by analogy in space group I-42d, lies 12 meV per atom below the crystal."]}, "run_times": {"this_property": ["r²SCAN DFPT Raman tensors and χ⁽²⁾ with their ground state (4 atoms, 144 k-points, 968-point k-mesh for the density and further k-points of its own for the field's response): 7 s on one H100 GPU.", "r²SCAN DFPT Γ-point phonons, permittivity and Born charges with their ground state (4 atoms, 150 k-points, further k-points of its own for the field's response): 46 s on 4 vCPUs (AMD EPYC).", "Together these used 3.1 vCPU-minutes and 7 s of an H100."]}}